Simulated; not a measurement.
{"formula": "KCe(CO3)2", "space_group": "C2/c", "property": "electric field gradients and quadrupole couplings", "method": {"name": "r²SCAN+U (U = 1 eV on Ce)", "program": "dft", "known_error": "In our tests on 74 crystals, none a known magnet or with a U, 83 quadrupole couplings lay typically 10% from the measured ones, but small ones can be far off, and in four salts with nearly degenerate d orbitals Fe's Mössbauer splittings were mostly 1.6 to 3 times too large."}, "notes": ["The gradients are for atoms at rest. Vzz is the tensor's principal value of largest size. A coupling is the size of eQVzz/h, for the isotope's tabulated quadrupole moment Q (Stone, IAEA, INDC(NDS)-0833, 2021). A site's number counts its element's sites in the structure's order.", "Spin–orbit coupling is left out, which can move the gradients at and beside Ce. In our tests it moved some heavy elements' by next to nothing, and Bi's in Bi₂Se₃ by over half.", "The gradients are those of the magnetic state, whose order, uneven filling of the orbitals or slight distortion can give a site a gradient or an asymmetry that the structure's symmetry forbids. Where it makes a site's atoms differ, the largest is given. An NQR line leaves out the hyperfine field of that order, which would split it.", "The remaining notes are on the crystal's structure and ground state.", "In our tests on UO₂, CeO₂ and CeF₃, the gap in r²SCAN+U was about 1 to 3 eV too narrow (against the measured gaps in Chen and Kaltsoyannis, J. Phys. Chem. C 126, 11426, 2022; Lukens et al., Chemical Science, 2023; and Itoh et al., Journal of Luminescence, 2009).", "r²SCAN+U can choose the wrong magnetic order, or give one to a crystal that really has none."], "caution": "Some of these results are doubtful; see the notes after them.", "values": {"sites": {"K": {"Vzz_1e21_V_per_m2": -0.73, "asymmetry": 0.42, "Vzz_axis": "at 38° to its shortest bond (to O)", "isotope": "39K", "quadrupole_coupling_size_MHz": 1.06, "highest_NQR_line_MHz": 0.546}, "Ce": {"Vzz_1e21_V_per_m2": null}, "C": {"Vzz_1e21_V_per_m2": 2.95, "asymmetry": 0.24}, "O1": {"Vzz_1e21_V_per_m2": 12.1, "asymmetry": 0.64, "isotope": "17O", "quadrupole_coupling_size_MHz": 7.48, "highest_NQR_line_MHz": 2.1}, "O2": {"Vzz_1e21_V_per_m2": -12.1, "asymmetry": 0.96, "isotope": "17O", "quadrupole_coupling_size_MHz": 7.46, "highest_NQR_line_MHz": 1.99}, "O3": {"Vzz_1e21_V_per_m2": -11.1, "asymmetry": 0.99, "isotope": "17O", "quadrupole_coupling_size_MHz": 6.85, "highest_NQR_line_MHz": 1.82}}}, "structure": {"cell": {"a": 8.666, "b": 9.926, "c": 7.073, "beta": 111.35}, "sites": [["K", "4e", 0, 0.1309, 0.25], ["Ce", "4e", 0, 0.6044, 0.25], ["C", "8f", 0.2369, 0.3827, 0.2695], ["O", "8f", 0.0946, 0.3855, 0.1187], ["O", "8f", 0.1717, 0.2215, 0.6994], ["O", "8f", 0.2234, 0.0145, 0.6138]], "relaxed_in": "r²SCAN+U (U = 1 eV on Ce)", "starting_structure": "a calculated one from the Alexandria database"}, "ground_state": {"method": "r²SCAN+U", "program": "dft", "energy_above_hull_meV_per_atom": 0, "magnetic_order": "ferromagnetic", "kind_of_order_is_decided_in_this_method": false}, "notes_on_the_results": {"notes": ["In 10²¹ V/m², Vzz comes out as −4.59 (asymmetry 0.58) at Ce. That isn't given as a value, since the f shell may be partly filled, and this calculation can't be relied on for which of its orbitals are filled.", "Where the asymmetry is near 1, Vzz's sign and axis say little.", "The remaining notes are on the crystal's structure and ground state.", "The magnetic order is undecided, since the lowest states are too close to rank with confidence.", "The gap depends on the order: in r²SCAN+U and on the same k-points, another state, with opposed spins and no net moment, has a gap that is 0.05 eV wider.", "The electrons with a U may settle in several states, and this is the lowest that a search found in this cell."]}, "run_times": {"this_property": ["r²SCAN+U single point with electric field gradients (20 atoms, 160 k-points, spin-polarised): 49 s on 16 vCPUs (Intel Xeon)."]}}